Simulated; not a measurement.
{"formula": "NaLiMnSe2", "space_group": "P3m1", "property": "relaxed structure and formation energy", "method": {"name": "r²SCAN", "program": "dft", "known_error": "On compounds other than oxides and halides in our tests, it missed measured formation enthalpies by 0.06 eV per atom and volumes by 1.6% on average. Its competing phases and elements may have used any of our builds. Put on one zero, their energies agreed within 0.13 meV per atom in nine of ten, but about one magnetic run in fifty ended in another state."}, "notes": ["A learned potential took the relaxation's first steps, and DFT finished it. No distortion of lower symmetry was looked for, except any that an order of spins or orbitals brings, so the crystal may be unstable against one.", "The hull is built from a list of measured and predicted phases of these elements, in the same method. Most of those were relaxed by a learned potential and then loosely by DFT, which in a few left the potential's cell as it was.", "In our tests the cohesive energies of 22 transition metals missed by 0.4 eV per atom on average, and a compound carries its elements' errors in proportion.", "A label such as Se1 counts that element's sites, in the structure's order.", "Our list of phases has no other structure of this formula, so none was compared.", "Its gap is called direct or indirect in the zone of the magnetic cell, which is 4 times as large as the crystal's primitive cell and folds its bands.", "r²SCAN can choose the wrong magnetic order, or give one to a crystal that really has none."], "caution": "Some of these results are doubtful; see the notes after them.", "values": {"formation_energy_eV_per_atom": -1.229, "energy_above_hull_meV_per_atom": 0, "cohesive_energy_eV_per_atom": 3.42, "band_gap_eV": 2.45, "gap_is_direct": false, "least_direct_gap_eV": 2.51, "density_g_per_cm3": 3.71, "volume_Å3_per_atom": 21.74, "magnetic_order": "antiferromagnetic", "kind_of_order_is_decided_in_this_method": true, "net_moment_μB_per_formula_unit": 0.0, "dimensions_of_bonding": 3, "is_polar": true, "nearest_neighbours_Å": {"Mn–Se": 2.5, "Li–Se": 2.51, "Na–Se": 2.96}, "neighbours": {"Na": "6 Se (3 at 2.96 and 3 at 3.16 Å) [NaSe₆ octahedron, angles 84 to 93°]", "Li": "4 Se (3 at 2.51 and 1 at 2.73 Å) and 3 Mn at 3.07 Å [LiSe₄ tetrahedron, angles 104 to 114°]", "Mn": "4 Se (1 at 2.50 and 3 at 2.58 Å) and 3 Li at 3.07 Å [MnSe₄ tetrahedron]", "Se1": "3 Mn at 2.58 Å, 1 Li at 2.73 Å and 3 Na at 3.16 Å", "Se2": "1 Mn at 2.50 Å, 3 Li at 2.51 Å and 3 Na at 2.96 Å"}, "shortest_distances_of_other_pairs_Å": {"Na–Li": 3.36, "Na–Mn": 3.77}, "lowest_mixture_of_other_formulas": [{"formula": "Na2Mn2Se3", "space_group": "C2/c", "share_of_atoms": 0.7, "formation_energy_eV_per_atom": -1.138, "structure_is_from": "the Materials Project"}, {"formula": "Li2Se", "space_group": "Fm-3m", "share_of_atoms": 0.3, "formation_energy_eV_per_atom": -1.429, "structure_is_from": "the Materials Project"}], "energy_above_that_mixture_meV_per_atom": -3}, "structure": {"cell": {"a": 4.216, "c": 7.062}, "sites": [["Na", "1a", 0, 0, 0], ["Li", "1b", "1/3", "2/3", 0.3281], ["Mn", "1c", "2/3", "1/3", 0.593], ["Se", "1b", "1/3", "2/3", 0.7143], ["Se", "1c", "2/3", "1/3", 0.2394]], "relaxed_in": "r²SCAN", "before_relaxation": {"source": "a calculated one, made by putting other elements into a structure from the Materials Project or the Crystallography Open Database and relaxing it with the learned potential PET-OMat", "space_group": "P3m1", "cell": {"a": 4.26, "c": 7.078}, "sites": [["Na", "1a", 0, 0, 0], ["Li", "1b", "1/3", "2/3", 0.3339], ["Mn", "1c", "2/3", "1/3", 0.5929], ["Se", "1b", "1/3", "2/3", 0.7134], ["Se", "1c", "2/3", "1/3", 0.2418]]}}, "notes_on_the_results": {"notes": ["Through its 6 Se, Na shares edges with 6 Na, 3 Li and 3 Mn, and corners with 6 Li and 6 Mn. Through its 4 Se, Li shares edges with 3 Na and 3 Mn, and corners with 6 Na and 6 Li (Li–Se–Li 114°). Through its 4 Se, Mn shares edges with 3 Na and 3 Li, and corners with 6 Na and 6 Mn (Mn–Se–Mn 110°).", "The formation energy is relative to bcc Na, bcc Li, antiferromagnetic δ-Mn (lower in r²SCAN than its usual form) and trigonal Se.", "The relaxed crystal is itself among the listed phases, one built by analogy with a form of NaLiMnS₂.", "A non-collinear magnetic order, of which none was calculated, is likely to be lower.", "Without a U, the gap in r²SCAN of a compound with moments on an open d shell can be several times too narrow."]}, "run_times": {"relaxation_and_ground_state": ["r²SCAN single point, 8 runs (spin-polarised): from 5 s (5 atoms, 108 k-points, light settings) to 15 s (5 atoms, 192 k-points, light settings) on 4 vCPUs, summing to 82 s.", "r²SCAN single point, 4 runs (spin-polarised): from 7 s (20 atoms, 48 k-points, light settings) to 38 s (20 atoms, 144 k-points) on 16 vCPUs, summing to 64 s.", "r²SCAN relaxation (5 atoms, 144 k-points, spin-polarised, 6 steps): 23 s on 4 vCPUs (Intel Xeon).", "r²SCAN relaxation, 2 runs (spin-polarised, 5 steps): 8 s (20 atoms, 24 k-points) and 8 s (10 atoms, 48 k-points) on 16 vCPUs (AMD EPYC).", "r²SCAN single point with band energies, 2 runs (20 atoms, 144 k-points, spin-polarised): 23 s (bands at 11 k-points) and 36 s (bands at 71 k-points) on 16 vCPUs (AMD EPYC).", "Together these used 44 vCPU-minutes."]}}